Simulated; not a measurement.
{"formula": "CaGa2S4", "space_group": "Fddd", "property": "point defect", "of": {"defect": "S vacancy", "site": ["S", "32h", 0.0015, 0.2502, 0.6653]}, "method": {"name": "r²SCAN supercell at one k-point, searched from several starting structures in PBEsol, corrected for its size, and set against HSE06's band edges", "program": "VASP 6.6.1, with our DFT code for the band edges and the permittivity, and pydefect 0.10.1 for the correction", "known_error": "Seven anion vacancies' levels were 0.6 eV from measured ones on average; formation energies were 0.5 eV off for Schottky and Frenkel pairs, nearly all in halides, and a like calculation of neutral oxygen vacancies was 0.8 eV off."}, "notes": ["The remaining notes are on the crystal's structure and ground state.", "The gap in r²SCAN is typically 20 to 30% too narrow, by our tests."], "caution": "Some of these results are doubtful; see the notes after them.", "structure": {"origin_choice": 2, "cell": {"a": 12.15, "b": 20.129, "c": 20.23}, "sites": [["Ca", "8a", 0.125, 0.125, 0.125], ["Ca", "8b", 0.125, 0.125, 0.625], ["Ca", "16g", 0.125, 0.125, 0.3728], ["Ga", "32h", 0.0861, 0.3043, 0.2498], ["Ga", "32h", 0.1243, 0.2617, 0.7507], ["S", "32h", 0.0008, 0.3439, 0.4986], ["S", "32h", 0.0015, 0.2502, 0.6653], ["S", "32h", 0.0014, 0.0002, 0.9147], ["S", "32h", 0.0158, 0.0814, 0.7512]], "relaxed_in": "r²SCAN", "starting_structure": "a calculated one from the Materials Project"}, "values": {"host_band_gap_eV": 3.95, "stable_charges": [2, 0, -1, -2], "further_charges_may_be_stable": true, "transition_levels": [{"charges": "+2/0", "above_valence_band_eV": 1.67, "below_conduction_band_eV": 2.28}, {"charges": "0/-1", "above_valence_band_eV": 3.03, "below_conduction_band_eV": 0.92}, {"charges": "-1/-2", "above_valence_band_eV": 3.24, "below_conduction_band_eV": 0.71}], "formation_energy_with_fermi_level_at_valence_band_top_eV": {"+2": -1.44, "+1": 0.58, "0": 1.9, "-1": 4.93, "-2": 8.17}, "formation_energy_with_fermi_level_in_mid_gap_eV": 1.9, "growth_for_these_energies": {"favours_the_defect": "most", "chemical_potentials_from_elements_at_0_K_eV": {"S": -1.2}, "in_equilibrium_with": ["solid CaS from the Materials Project", "solid GaS from the Materials Project"]}, "opposite_growth": {"chemical_potentials_from_elements_at_0_K_eV": {"S": 0.0}, "in_equilibrium_with": ["elemental S"], "adds_to_formation_energy_eV": 1.2}, "unpaired_electrons": {"+2": 0, "0": 0, "-1": 1, "-2": 0}, "capture_of_a_carrier": {"charge_before": 1, "captures": "hole", "zero_phonon_line_eV": 2.02, "relaxation_energy_eV": 1.56, "mean_phonon_energy_meV": 19, "huang_rhys_factor": 82.6, "classical_barrier_to_nonradiative_capture_eV": 0.03, "emission_peak_if_radiative_eV": null, "emission_width_at_300_K_eV": null}}, "ground_state": {"method": "r²SCAN", "program": "our DFT code", "energy_above_hull_meV_per_atom": 0, "magnetic_order": "none"}, "notes_on_the_results": {"notes": ["Charges from +2 to −2 were calculated, in a supercell of 56 atoms whose images lie 11.8 Å apart. There, at one mean-value k-point, away from Γ, VASP relaxed 16 defect structures with PBEsol, and then, with r²SCAN, the best at each charge that the defect held. A relaxation stops, often at its first step in the second functional, once it is predicted to gain under 4 meV more in the first or 8 meV in the second, and that gain is counted. One that runs out of steps may have up to 50 meV left. The size correction (after Kumagai and Oba) uses a static permittivity of 8.9 to 11.3 by axis. Of three sites it is on the one that is lowest at a charge of +2, by 0.34 and 0.51 eV in PBEsol. Its other charges were started only there, and on another site its levels may differ. Of the four sites that S has, only three were calculated.", "Aligned by the mean electrostatic potential, HSE06's valence-band top lies 0.39 eV below r²SCAN's, and its conduction-band bottom 0.34 eV above r²SCAN's, whose gap is 3.22 eV with the supercell's settings. Unless it is said below, a deep level stays put while those edges move, so its depth changes by that edge's shift.", "The level (+2/0) takes more than one electron at once (negative U), and there the charge +1 lies 0.35 eV higher.", "At a charge of +2, one Ga atom nearby moves 1.0 Å away from the site, and then has 4 S at 2.18 to 2.61 Å, while one other Ga atom moves 1.0 Å away from the site. At a charge of 0, its 2 nearest Ga (at first 2.30 Å away) move about 0.25 Å inwards. At a charge of −1, with one unpaired electron and 58% of the atoms' spin on two Ga, its 2 nearest Ga (at first 2.30 Å away) move about 0.4 Å inwards. At a charge of −2, its 2 nearest Ga (at first 2.30 Å away) move about 0.55 Å inwards.", "At a charge of +1 the defect can capture a hole from the valence-band top, which frees 2.02 eV. The atoms then move, by 10.9 amu^½ Å in mass-weighted distance, and give 1.56 eV to phonons, so the emission peaks at 0.46 eV. Of that relaxation, 0.14 eV is the correction for the cell's size, mostly for the ions' polarisation beyond it. The motion and its forces are only those within the cell. By the forces that set off that motion, the phonons' mean energy is 19 meV, and so the Huang–Rhys factor is 83. That makes the band 0.40 eV wide at half its height in the cold, and 0.68 eV at 300 K. The two states' parabolas cross 0.03 eV up, which is the classical barrier to capture without light. Any error in HSE06's gap passes into these energies. This capture is at the level (+2/+1), 2.02 eV above the valence-band top and 1.93 eV below the conduction-band bottom. That isn't among the levels above, since the state at a charge of +1 misses being stable by 0.35 eV where it comes nearest. In that state, with one unpaired electron and 72% of the atoms' spin on one S and two Ga, its 2 nearest Ga (at first 2.30 Å away) move about 0.1 Å outwards. Stiff modes rule the phonons' mean energy, so the Huang–Rhys factor is a lower bound. By these energies so much of what the capture frees goes to phonons that it would hardly give light, so its peak and width are only for information. In our tests in GaN, this method's emission peaks were 0.15 to 0.9 eV too low.", "With the Fermi level at the conduction-band bottom, Ga on S's site and a distant vacancy of Ga together cost 1.4 eV less, so there this vacancy may turn into such a pair. A separate search, for the crystal's doping limits, found this defect lower, with a formation energy at the valence-band top of 4.67 eV at a charge of −1 and 7.87 eV at −2, though perhaps on another site. So a stable charge or a level may be missing or wrong here.", "With the Fermi level less than 0.72 eV above the valence-band top its energy is below zero, so it would form until it had pushed the Fermi level back.", "The charge −1 is stable by only 0.10 eV, which is within this method's error, so it may not be stable at all. Only the nearest neighbours are listed, so longer bonds may be left out. HSE06 often makes so wide a gap too narrow, by a few tenths of an eV or, in the widest, by over 2 eV, so levels may lie further from one edge or both than is given, and one just inside the true gap may be missed. The edges' error also passes into the formation energies of charged states, and of those with a shallow or localised carrier."]}, "run_times": {"this_property": ["Our DFT code, r²SCAN single point (56 atoms, 2×2×2 k-mesh): 32 s on 4 vCPUs (AMD EPYC).", "Our DFT code, HSE06 single point with band energies (56 atoms, 4 k-points, bands at 4 k-points): 9.2 min on 32 vCPUs (AMD EPYC).", "Our DFT code, r²SCAN single point with band energies (56 atoms, 3×3×3 k-mesh, bands at 4 k-points): 23 s on 16 vCPUs (AMD EPYC).", "Our DFT code, r²SCAN DFPT Γ-point phonons, permittivity and Born charges with their ground state (56 atoms, 2×2×2 k-mesh, further k-points of its own for the field's response): 4.0 min on 16 vCPUs (AMD EPYC).", "pydefect, finite-size charge corrections, 18 runs: 2 to 4 s each on 4 vCPUs (Intel Xeon), summing to 41 s.", "Its runs, timed or not, include those on the perfect crystal, and any on an element, but not those behind its hull of competing phases."]}}